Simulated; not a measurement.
{"formula": "Rb2SiH2F4", "space_group": "C2/m", "property": "orbital make-up of the electronic states", "method": {"name": "r²SCAN, with Löwdin's projections of the states", "program": "our DFT code", "known_error": "In our tests on 61 crystals, our DFT code and VASP agreed within 0.05 eV on a centre and 1 point on a share nine times in ten, but another choice of orbitals often changes a share by 10 to 60% of itself, and typically moves a centre by 0.1 eV, or by 0.3 for an early metal's d and 0.7 for a metal's p."}, "notes": ["Our DFT code projects the states on free atoms' orbitals, made orthogonal by Löwdin's method, and our own script averages over energy, so counts and shares are approximate.", "A shell's centre is the mean energy of the middle 80% of its filled states, over all its element's atoms, and its marks are the means around their 10% and 90% points. Its count includes its share of the bonds, so a formally empty shell has one too.", "What a shell has below the lowest energy that is counted, as in the 2s bands of N, O and F, is left out, so its count can be short.", "Energies are from the valence-band top, and states are counted down to −12 eV, or −17 for Rb 4p. A shell may have gaps between its marks, so its centre is a mean and needn't be a level. Weight in a distant band can pull a mark far out, and the centre too.", "The shares of the highest filled and the lowest empty state are means over any states that are degenerate with them. Those within 0.3 eV can differ, since a flatter band nearby can outweigh that state.", "These states are calculated without spin–orbit coupling, which would split Rb 4p.", "The remaining notes are on the crystal's structure and ground state.", "The gap in r²SCAN is typically 20 to 30% too narrow, by our tests."], "caution": "Some of these results are doubtful; see the notes after them.", "structure": {"cell": {"a": 9.933, "b": 5.711, "c": 4.707, "beta": 92.63}, "sites": [["Rb", "4i", 0.3418, 0, 0.2929], ["Si", "2a", 0, 0, 0], ["H", "4i", 0.1156, 0, 0.7993], ["F", "8j", 0.0828, 0.2187, 0.2024]], "relaxed_in": "r²SCAN", "starting_structure": "a calculated one from the Alexandria database"}, "values": {"filled_shells": {"Rb 4p": {"electrons_per_atom": 6.0, "centre_eV": -8.57, "lower_mark_eV": -8.8, "upper_mark_eV": -8.0}, "Si 3p": {"electrons_per_atom": 1.3, "centre_eV": -3.69, "lower_mark_eV": -5.4, "upper_mark_eV": -0.1}, "H 1s": {"electrons_per_atom": 1.3, "centre_eV": -1.07, "lower_mark_eV": -5.9, "upper_mark_eV": -0.1}, "F 2p": {"electrons_per_atom": 5.7, "centre_eV": -3.35, "lower_mark_eV": -5.6, "upper_mark_eV": -1.7}}, "shares_within_0.3_eV_of_the_valence_band_top_percent": {"F 2p": 40, "H 1s": 40, "Si 3p": 18, "the rest": 2}, "shares_within_0.3_eV_of_the_conduction_band_bottom_percent": {"H 1s": 7, "F 2p": 4, "Si 3p": 4, "the rest": 85}, "shares_of_the_highest_filled_state_percent": {"F 2p": 41, "H 1s": 39, "Si 3p": 18, "the rest": 1}, "shares_of_the_lowest_empty_state_percent": {"H 1s": 8, "F 2p": 4, "Si 3p": 3, "the rest": 86}}, "ground_state": {"method": "r²SCAN", "program": "our DFT code", "energy_above_hull_meV_per_atom": 6, "magnetic_order": "none"}, "notes_on_the_results": {"notes": ["The highest energy at which Rb 4p holds most of the states is −8.26 eV, and the next band begins 0.90 eV above that.", "The rest of the states lies in shells that aren't named, such as most elements' outer s, or in no orbital, as between the atoms. At the conduction-band bottom it is so large that the named shells are a poor description. Most metals' empty p shells aren't projected on, so their neighbours' counts and shares take in part of that weight."]}, "run_times": {"this_property": ["Our DFT code, r²SCAN single point with density of states (9 atoms, 150 k-points, 1,452-point k-mesh for the density of states): 18 s on 16 vCPUs (Intel Xeon)."]}}